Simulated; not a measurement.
{"property": "capture of carriers at a defect's level", "host": "SiGe, ordered as zinc blende (the real alloy is random)", "formula": "SiGe", "space_group": "F-43m", "defect": "an interstitial Si", "symbol": "Si_i", "level": "(+1/0)", "series": ["Capture at the levels of Si_i in SiGe, ordered as zinc blende (the real alloy is random)", "Capture at the (+1/0) level of Si_i in SiGe, ordered as zinc blende (the real alloy is random), alone and with a neighbouring defect", "Capture at the (+1/0) level of interstitials in SiGe, ordered as zinc blende (the real alloy is random)", "Capture at the (+1/0) level of interstitial Si, in several hosts"], "method": "Every value is calculated by DFT, and not measured, in our plane-wave PAW DFT code. Each is under its method's name: the screened hybrid HSE06; DD-r²SCAN, which is r²SCAN with a share of 1/ε∞ = 0.081 of unscreened exact exchange; the middle-range hybrid HISS; or plain r²SCAN, whose gap is too narrow. The cell has 216 sites, on r²SCAN's lattice, with a shifted 2×2×2 k-mesh and smooth cutoffs centred on 360 eV (HSE06 and HISS) and 390 eV (DD-r²SCAN and r²SCAN). The defect's runs and the band edges take large frozen cores for Ge. Each charge's start came from a search of many sites, shapes and spins in r²SCAN and HSE06. HSE06 relaxed those starts. To find two states that a downhill path joins, one charge's structure is then given the other charge and relaxed. Each method relaxed both states at those spins, and followed each along the line through the minima, with closed shells kept unpolarised. Lower electronic states were searched for at both minima's structures, and not at the other points. The points take a looser SCF tolerance than the default, which moved a test's energy by under 0.2 meV. Where the carrier leaves its orbital on the defect, the difference of the two curves is extended as a straight line. Levels have Kumagai and Oba's correction (Phys. Rev. B 89, 195205), and count from that method's own band edges. Cross-sections follow Alkauskas, Yan and Van de Walle (Phys. Rev. B 90, 075202), on each method's anharmonic curves. All take HSE06's electron–phonon coupling with the bands within 26 meV of the edge, uncorrected for the cell's charge, and a point charge's Sommerfeld factor at HSE06's harmonic mean mass. That analysis is by our own code. There is no spin–orbit coupling, dispersion term, vibrational entropy or narrowing of the gap by vibrations.", "lab_check": {"result": "This kind missed most of the marks that were set before it was compared with measurements. Only its levels passed. The figures are HSE06's, mostly for Si, Ge and GaN, and no gate oxide or silicon nitride was checked.", "levels": "Passed in HSE06 and DD-r²SCAN, and missed in the other two. 55 of 57 were found, and missed by 0.13 eV on average (10% of the gap), and by up to 0.67. DD-r²SCAN's missed by 0.13, HISS's by 0.18 and r²SCAN's by 0.28. Differences within a host missed by 0.14 eV, which is 90% of their mean size, though those over 0.2 eV had the right sign in 93% of pairs. The only three in oxides (Ga₂O₃ and ZnO) were all about 0.4 eV too shallow (34 to 71% of their depth). HSE06's gaps of GaN and AlN are 8% too narrow, and the other hybrids' 5 to 16% too wide. Oxides' gaps may be further off.", "relaxation_energies": "Missed. 20 were too large by 0.17 eV on average (53% of the measured mean), as an offset and not a factor, and the other hybrids' were larger still. In GaN about 0.07 eV of that comes from how the measured ones are defined. Changes within a host were good to 28%, and those over 0.1 eV had the right sign in 96% of pairs. Ten phonon energies were 37% too low, largely as they leave out the ions beyond the cell.", "light": "Missed. All 16 energies were too low, by 0.45 eV on average (17%; DD-r²SCAN's missed by 12% and HISS's by 11%) and by up to 1.3 in ZnO, though changes over 0.2 eV within a host all had the right sign. Ten widths in GaN were within 11% on average, but their order was unreliable.", "cross_sections": "Missed badly. 30 of 44 got a value. The 16 that release under three times their relaxation energy were off by a median factor of 10, and by up to 10⁵. The other 14 were off by a median factor of about 6,000, and by up to 10¹⁰ or more, nearly all too low, as were all 7 at attractive centres.", "barriers": "Missed. The cross-sections' own had a value for only 11, which missed by 0.02 eV on average, or as much as their size. Of the 16 classical barriers on the curves, 8 were under 0.1 eV, and the rest were 0.12 to 2.3 eV. So a high barrier or a small cross-section here doesn't show that the real capture is slow."}, "known_error": "A random sample, of 69 levels of 25 defects, was repeated in HSE06 in a cell about twice as large, at one k-point. In gaps over 2 eV the levels moved by 0.3% of the gap on average, the relaxation energies by 1.5% of their mean and the barriers by 5% of theirs. In narrower gaps those were 1.3%, 7% and 27%, the last mostly in a few cases. Cross-sections typically moved under twofold, but at worst by over 10⁵ (in Ge). By the later, fuller set of those repeats, about one in nine distances between the minima, and one in seven Huang–Rhys factors, moved by 10% or more. Searching 26 crossings in all coordinates changed their barriers by about 20% of their mean, and lowered 5 by over 0.1 eV. In a small cell, VASP's HSE06 repeated 172 sums of the two relaxation energies to 0.3% of their mean in the wider gaps, and to 0.5% in the narrower. In one more it ended in another electronic state, and was 55% higher. A barrier that rests on an extended curve is rough. Searching 47 defects again, with three times the random moves, found a state that was over 0.1 eV lower at 5 of their 154 stable charges (3%), all in oxides.", "definitions": "Q is the mass-weighted distance along the straight line from the higher charge's minimum (x = 0) to the lower's (x = 1). A charge's relaxation energy is its energy at the other's structure above its own minimum. Its phonon energy is from the cell's curvature along Q about that minimum, and its Huang–Rhys factor counts the phonons in its relaxation. A barrier on the curves is the least classical energy at which the two states meet, with the carrier at its band's edge. Tunnelling or a crossing off the line can make a real activation energy far lower, and a repulsive centre's field adds to it. Marcus's is (released − λ)²/4λ, for the mean relaxation energy λ, where the two are within twofold. A capture is inverted if it releases more than the final charge's relaxation energy. Light's energies are vertical ones, between the level and that band's edge. They're given where they lie in the gap and both charges keep the carrier on the defect, and don't show that it glows. A width is at half height, for a Gaussian. It takes one vibration along the line for all those in the cell, and so is narrower than they would give wherever soft and stiff ones both take part. A cross-section is for direct capture by many phonons alone, into one final structure, and is the coefficient over √(3kT/m), with the density-of-states mass. It leaves out capture through excited or hydrogen-like states, other vibrations, Auger capture and light, so a real one can be far larger. The carrier is taken to be in its band, though many oxides trap holes by themselves. A host's atom between the sites, with an empty site beside it, has sometimes just swung aside by about 1 Å, with its bonds whole. A small v is a vacancy.", "notes_with_values_in_HSE06_unless_they_name_another_method": ["Some of these results are doubtful; see the notes after them."], "band_gap_eV": {"HSE06": 1.09, "DD-r²SCAN": 1.1, "HISS": 1.35, "r²SCAN": 0.77}, "level_above_valence_band_eV": {"HSE06": 0.1, "DD-r²SCAN": 0.14, "HISS": 0.31, "r²SCAN": -0.03}, "distance_between_the_minima_u½Å": {"HSE06": 5.11, "DD-r²SCAN": 5.31, "HISS": 4.94, "r²SCAN": 5.48}, "longest_move_of_an_atom_Å": {"HSE06": 0.67, "DD-r²SCAN": 0.69, "HISS": 0.63, "r²SCAN": 0.71}, "states": [{"charge": 1, "net_spin_μB": 1, "structure_in_HSE06": "One Ge lies between the sites, with 5 Si at 2.38 to 2.75 Å and 2 Ge at 2.49 to 2.77 Å. One Si lies on a 4-fold site of Ge, with 4 Si at 2.33 to 2.41 Å and 1 Ge at 2.75 Å. Those two atoms are 2.75 Å apart. Of the host's other atoms, these have drawn apart: Ge–Si from 2.40 to 3.47 Å.", "relaxation_is_a_rough_one_from_an_extended_curve_in": "r²SCAN", "relaxation_energy_eV": {"HSE06": 0.27, "DD-r²SCAN": 0.29, "HISS": 0.32, "r²SCAN": 0.29}, "phonon_energy_meV": {"HSE06": 10, "DD-r²SCAN": 10, "HISS": 11, "r²SCAN": 10}, "Huang_Rhys_factor": {"HSE06": 27.0, "DD-r²SCAN": 28.0, "HISS": 29.0, "r²SCAN": 29.0}}, {"charge": 0, "net_spin_μB": 0, "structure_in_HSE06": "One Ge lies between the sites, with 2 Ge at 2.43 to 2.62 Å and 5 Si at 2.49 to 2.91 Å. One Si lies on a 4-fold site of Ge, with 4 Si at 2.35 to 2.50 Å and 1 Ge at 2.56 Å. One Si lies between the sites, with 3 Ge at 2.38 to 2.57 Å and 4 Si at 2.50 to 2.93 Å. A 4-fold site of Si is empty, 1.49 Å from the Ge, 2.58 Å from the Si and 1.45 Å from the Si.", "relaxation_energy_eV": {"HSE06": 0.43, "DD-r²SCAN": 0.39, "HISS": 0.39, "r²SCAN": 0.39}, "phonon_energy_meV": {"HSE06": 16, "DD-r²SCAN": 15, "HISS": 15, "r²SCAN": 15}, "Huang_Rhys_factor": {"HSE06": 27.0, "DD-r²SCAN": 27.0, "HISS": 25.0, "r²SCAN": 27.0}}], "electron_capture": {"reaction": "Si_i(+1) + e⁻ → Si_i(0)", "centre": "attractive", "energy_released_eV": {"HSE06": 0.99, "DD-r²SCAN": 0.96, "HISS": 1.04, "r²SCAN": 0.8}, "barrier_rests_on_an_extended_curve_in": "HSE06, DD-r²SCAN, HISS and r²SCAN", "barrier_on_the_curves_eV": {"HSE06": 0.48, "DD-r²SCAN": "0.5 to 1.3, by where the extension begins", "HISS": "0.6 to 1.1, by where the extension begins", "r²SCAN": "0.3 to 0.4, by where the extension begins"}, "Marcus's_barrier_eV": {"HSE06": 0.3, "DD-r²SCAN": 0.28, "HISS": 0.33, "r²SCAN": 0.16}, "emitted_light_eV": {"HSE06": 0.56, "DD-r²SCAN": 0.57, "HISS": 0.65, "r²SCAN": 0.41}, "its_width_at_0_K_eV": {"HSE06": 0.14, "DD-r²SCAN": 0.12, "HISS": 0.13, "r²SCAN": 0.12}, "doubts_on_the_cross_section": "An attractive centre often captures much faster through its hydrogen-like states.", "direct_multiphonon_cross_section_at_300_K_cm²": {"HSE06": 5.8e-20}, "in_HSE06": {"coupling_eV_per_u½Å": 0.019, "coupling_taken_at": "Si_i(+1)", "Sommerfeld_factor_at_300_K": 6.7, "coefficient_at_300_K_cm³_per_s": 1.2e-12, "cross_section_cm²": {"150 K": 2.2e-23, "450 K": 2.7e-18}, "its_activation_energy_near_300_K_eV": 0.27}}, "hole_capture": {"reaction": "Si_i(0) + h⁺ → Si_i(+1)", "centre": "neutral", "energy_released_eV": {"HSE06": 0.1, "DD-r²SCAN": 0.14, "HISS": 0.31, "r²SCAN": -0.03}, "barrier_on_the_curves_eV": {"HSE06": 0.05, "DD-r²SCAN": 0.03, "HISS": 0.0, "r²SCAN": 0.12}, "Marcus's_barrier_eV": {"HSE06": 0.04, "DD-r²SCAN": 0.03, "HISS": 0.0, "r²SCAN": 0.1}, "absorbed_light_that_frees_the_carrier_eV": {"HSE06": 0.53, "DD-r²SCAN": 0.53, "HISS": 0.7, "r²SCAN": 0.36}, "direct_multiphonon_cross_section_at_300_K_cm²": {"HSE06": 3.5e-15, "DD-r²SCAN": 6.2e-15, "HISS": 3.4e-14, "r²SCAN": 1.4e-16}, "its_range_among_the_hybrids_in_decades": 1.0, "in_HSE06": {"coupling_eV_per_u½Å": 0.012, "coupling_taken_at": "Si_i(+1)", "Sommerfeld_factor_at_300_K": 1.0, "coefficient_at_300_K_cm³_per_s": 6e-08, "cross_section_cm²": {"150 K": 1.3e-15, "450 K": 4.2e-15}, "its_activation_energy_near_300_K_eV": 0.02}}, "agreement_between_methods": {"the_level_lies": {"in the gap's lower half": "HSE06, DD-r²SCAN and HISS", "outside the gap": "r²SCAN"}, "the_electron's_capture_is": {"inverted": "HSE06, DD-r²SCAN, HISS and r²SCAN"}, "the_hole's_capture_is": {"not inverted": "HSE06, DD-r²SCAN, HISS and r²SCAN"}, "range_of_λ_among_the_hybrids_as_percent_of_its_mean": 3}, "atoms_in_HSE06": {"orbital_that_takes_the_carrier": "By Löwdin's projections at x = 0.5 and one k-point, which can make like atoms differ, it has 37% on Si4 (mostly p), 6% on Ge2 (mostly p) and 6% on Ge1 (mostly p), and 9% on the half of the atoms that is furthest from the defect.", "bonds_and_near_distances_that_change_most_Å_from_+1_to_0": ["Si6–Ge1 2.690 → 2.913", "Ge1–Si1 2.752 → 2.564", "Ge3–Ge1 2.772 → 2.619", "Ge1–Si7 2.750 → 2.900", "Si5–Ge1 2.746 → 2.874", "Ge1–Si4 2.385 → 2.489"], "columns": "atom | place at x = 0, in Å from the defect's middle | move to x = 1, in Å | moments at x = 0 and 1, in μB", "nearest_atoms": ["Ge1 | -1.34 0.12 -0.31 | 0.25 0.23 -0.10 | 0.08 0.00", "Si1 | 1.34 -0.12 0.31 | -0.03 -0.08 0.01 | 0.03 0.00", "Si2 | 2.64 1.27 1.65 | -0.04 0.01 -0.06 | 0.03 0.00", "Si3 | 2.58 -1.48 -1.17 | -0.01 -0.02 -0.01 | 0.00 0.00", "Si4 | 0.34 1.74 -0.83 | 0.34 0.37 0.44 | 0.29 0.00", "Si5 | -0.18 -1.51 1.58 | -0.02 -0.01 0.00 | 0.01 0.00", "Ge2 | -1.75 -0.28 -2.73 | 0.05 0.04 0.04 | 0.10 0.00", "Si6 | -3.11 -1.66 -1.26 | 0.05 0.05 0.01 | 0.04 0.00", "Si7 | -2.98 1.24 1.59 | -0.02 -0.03 0.01 | 0.01 0.00", "Ge3 | -1.59 2.81 0.31 | -0.11 -0.02 0.01 | 0.02 0.00", "Ge4 | -1.60 -2.94 0.19 | -0.01 0.02 0.00 | 0.01 0.00", "Ge5 | -4.40 -0.16 0.18 | 0.03 -0.01 -0.01 | 0.01 0.00", "Ge6 | 1.32 2.77 -2.70 | -0.06 -0.05 0.08 | 0.03 0.00"]}, "curves_in_HSE06": {"columns": "x | Q in u½Å | the cell's energy in eV above its own minimum, of Si_i(+1) | of Si_i(0). Brackets mark a point that the curve leaves out, as one charge's electrons are changing their state there or before it, and a dash one that wasn't obtained.", "points": ["-1.80 | -9.20 | 2.149 | –", "-1.35 | -6.90 | 1.018 | (2.001)", "-0.90 | -4.60 | 0.387 | (1.286)", "-0.45 | -2.30 | 0.078 | 0.777", "0.00 | 0.00 | 0.000 | 0.428", "0.17 | 0.85 | 0.008 | 0.325", "0.33 | 1.70 | 0.029 | 0.230", "0.50 | 2.56 | 0.065 | 0.144", "0.67 | 3.41 | 0.116 | 0.071", "0.83 | 4.26 | 0.186 | 0.020", "1.00 | 5.11 | 0.270 | 0.000", "1.45 | 7.41 | (0.333) | 0.185", "1.79 | 9.17 | – | 0.618", "2.17 | 11.11 | – | 1.394", "2.59 | 13.25 | – | 2.549"]}, "host_crystal": {"primitive_cell_Å": ["2.7734 -2.7734 0.0000", "-2.7734 0.0000 -2.7734", "2.7734 2.7734 0.0000"], "supercell_matrix": [[3, 6, 3], [3, 0, 3], [3, 0, -3]], "nearest_image_Å": 16.6, "means_over_directions_in_HSE06": {"optical_permittivity": 12.37, "static_permittivity": 12.4}, "masses_of_one_band_and_valley_in_HSE06": {"electron": {"density_of_states": 0.33, "harmonic_mean": 0.26}, "hole": {"density_of_states": 0.46, "harmonic_mean": 0.16}}}, "notes_on_the_results": {"notes_with_values_in_HSE06_unless_they_name_another_method": ["Si_i(+1) is never the lowest charge (a negative U), by at least 0.29 eV: +2 and 0 are equal at 0.39 eV from the valence band's edge.", "In HSE06, DD-r²SCAN, HISS and r²SCAN an atom moves by over 0.6 Å, so one straight vibration describes the change only roughly.", "In DD-r²SCAN and HISS the range of the electron's barrier includes an extension from a point at which two orbitals seem to mix, which tends to be too high.", "In DD-r²SCAN the curves leave out one or more points at or between the minima, from where the energy or slope breaks from their trend, so barriers beyond that are less sure.", "In r²SCAN the level lies outside the gap, so one of the two charges would give up its carrier to a band.", "In r²SCAN the carrier changes its orbital on the defect between the minima. The curves keep to one orbital, so barriers beyond that change are less sure."]}, "run_times": ["HSE06 relaxation and search for lower electronic states in our DFT code, 3 runs (217 atoms): 28 to 48 s each on one H200.", "HSE06 in our DFT code: both charges' relaxations, the points of both curves, and the searches for lower electronic states (217 atoms): 398 s on one H200.", "HSE06 relaxation of the perfect supercell, and band edges in the primitive cell, in our DFT code (216 atoms): 20 s on one H200.", "HSE06 electron–phonon couplings with the band edges in our DFT code (217 atoms): 220 s on one H200.", "DD-r²SCAN in our DFT code: both charges' relaxations, the points of both curves, and the searches for lower electronic states (217 atoms): 587 s on one H200.", "DD-r²SCAN relaxation of the perfect supercell, and band edges in the primitive cell, in our DFT code (216 atoms): 28 s on one H200.", "HISS in our DFT code: both charges' relaxations, the points of both curves, and the searches for lower electronic states (217 atoms): 390 s on one H200.", "HISS relaxation of the perfect supercell, and band edges in the primitive cell, in our DFT code (216 atoms): 24 s on one H200.", "r²SCAN in our DFT code: both charges' relaxations, the points of both curves, and the searches for lower electronic states (217 atoms): 2,749 s on 32 vCPUs (AMD EPYC).", "r²SCAN relaxation of the perfect supercell, and band edges in the primitive cell, in our DFT code (216 atoms): 45 s on 32 vCPUs (AMD EPYC)."]}